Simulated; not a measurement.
{"reaction": "[Pt(OH)₆]²⁻ + Cl⁻ + H⁺ ⇌ [PtCl(OH)₅]²⁻ + H₂O", "what": "Exchange of hydroxide, oxide or water for Cl⁻, and a proton, to give Pt(IV) with 1 × chloride, at a net charge of −2", "ligand": {"name": "chloride", "as_a_neutral_molecule": "HCl", "SMILES_without_its_movable_protons,_and_with_its_donors_numbered": "[Cl-:1]"}, "about": "An equilibrium in water at 25 °C and infinite dilution, of the sort that decides what wet etches, cleans and polishes dissolve and keep in solution. A complex here has one central atom, and is given in its lowest form found, with whatever number of bound waters that has. Ions and ligands are crossed to fill series, so many of these species would really precipitate, polymerise or react further, or form too slowly to be seen, and none of that is considered.", "series": ["Exchange of hydroxide, oxide or water for Cl⁻, and a proton, to give M(IV) with 1 × chloride, at a net charge of −2", "Exchange of hydroxide, oxide or water for L, with a charge of −1, and a proton, to give Pt(IV) with 1 × L, at a net charge of −2", "Exchange of hydroxide, oxide or water for Cl⁻, and a proton, to give Pt(IV) with n × chloride, at a net charge of −2", "Exchange of hydroxide, oxide or water for Cl⁻, and a proton, to give Pt(IV) with 1 × chloride, at a net charge of q"], "method": {"solvent": "There are two models of the water, both inside a continuum. The fuller one gives each solute 12 explicit outer waters, beyond any that are bound to its centre. The other has no outer waters. The continuum has no hydrogen bonds, and hydrates small or highly charged ions too weakly, so without outer waters a reaction that neutralises charge is often too favourable by many powers of ten.", "structures": "The learned potential OrbMol-v2, with a cheap continuum and corrections from DFT, searched the number of bound waters, the donors, the protons' places, the shape and the conformation. The lowest forms were then relaxed in B3LYP-D4 by PySCF, in C-PCM water with SMD's radii, with def2-SVP on H to F, def2-TZVP on heavier atoms (less the main groups' f functions), and diffuse functions on N, chalcogens and halogens. They were ranked by their free energy in ωB97M-V, the main method, less 8 kJ/mol for each bound water, which is our estimate of its gain from outer waters. The lowest was given outer waters, as were any close second and any likely form with one or two more bound waters, which may last only among outer ones. The lowest of those was then taken, by that method and the potential's vibrations, or by DFT's own where those were in doubt. It's used in every method. The model with no outer waters uses the form from which that cluster was begun, which needn't be its own lowest. Except under its clusters, a species is described below as it is with no outer waters.", "outer_waters": "The learned potential searched about 250 arrangements of the outer waters on that form, and B3LYP-D4 relaxed the whole of the likeliest cluster in which the solute keeps its protons and ligands. Its vibrations are from one-sided differences of DFT's forces, less the potential's estimate of their anharmonic error. A solute X has the chemical potential of X(H₂O)₁₂, less that of (H₂O)₁₂ at a twelfth of the liquid's concentration. One minimum so stands for the liquid's many arrangements. Bound waters may come off as it relaxes, which leaves more than 12 outer ones, and those further ones are subtracted at water's own chemical potential. The solute's conformation isn't searched again among the waters, so it may keep an inner hydrogen bond that they would really open. A free ligand, or an ion with only water's ligands, usually has the mean of two or three independent searches. Any CCSD(T) value with outer waters is ωB97M-V's, plus what CCSD(T) changes in the reaction without them, in which each proton is for this counted as H₃O⁺ less H₂O. There is none if a species has another form among the waters.", "free_energies": "All methods share the terms for nuclear motion: a rigid rotor with B3LYP-D4's unscaled harmonic vibrations, from differences of its forces, with Grimme's free-rotor entropy for modes under about 100 cm⁻¹. Small imaginary wavenumbers, which waters' nearly free turns often give, count as real. The terms include the spin's multiplicity and the symmetry number, which for a complex and its clusters is that of its donors on the nearest ideal polyhedron, halved if it's chiral and its ligand isn't. A linear complex has the whole molecule's, if that is larger. Other forms, conformers and orbital degeneracy aren't counted. Solutes are at 1 mol/L, and water is the pure liquid.", "stand_ins": "So it searched again, with a closed-shell element standing in for the centre, for the forms and outer waters of [Pt(OH)₆]²⁻, and for the forms and outer waters of [PtCl(OH)₅]²⁻. DFT relaxed both results with the real element, and the second was taken if it was clearly lower or a new form.", "energies": "Final energies are single points by PySCF, in the def2-TZVPD basis with density fitting, in SMD's continuum of water at 25 °C, with SMD18's radii for Br and I and at least 2 Å for each metal. Elements past Kr have def2's scalar-relativistic core potentials, and there is no other relativity, no spin–orbit coupling and no counterpoise correction. The second continuum is C-PCM, with 1.2 times the van der Waals radii (1.32 Å for H, and at least 2.4 Å for metals) and no surface tensions. The values in a vacuum are on the same structures. There most ions with two or more negative charges don't bind their last electrons, which only the basis holds in. CCSD(T) is a composite estimate of its basis limit in a vacuum, with ωB97M-V's solvation energy added: Hartree–Fock in quadruple zeta, MP2's correlation extrapolated from triple and quadruple zeta (both by PySCF), and Psi4's DLPNO-CCSD(T) less its local MP2 in triple zeta, with its normal cut-offs, but for a tight one on pairs and looser ones on triples. The bases are jun-cc-pV(n+d)Z for H, B to F and Al to Cl, cc-pwCVnZ for the d block, and aug-cc-pwCVnZ less its highest diffuse shell for the heavier p block, with core potentials from Cu on. The d block's outer cores and the heavier p block's d shells are correlated, and other cores are frozen. On 14 small reactions of ours, the local approximation was 0.014 eV (0.6% of their mean size) from canonical CCSD(T) on average, and at most 0.04 eV (3%), and bound every complex a little too weakly.", "water": "With outer waters, a water molecule's chemical potential is the step from (H₂O)₁₂ to (H₂O)₁₃, by the means of about 16 searches of each. Without them, it's that of one molecule in the continuum, at 55.34 mol/L.", "protons": "With outer waters, the proton's chemical potential is calculated, as the step from (H₂O)₁₂ to H⁺(H₂O)₁₂. Without them it isn't calculated: its hydration free energy is −1112.5 kJ/mol, which Tissandier and colleagues derived from measurements (as given by Kelly, Cramer and Truhlar, J. Phys. Chem. B 111, 408).", "properties": "Charges, spins and Wiberg's bond orders are of ωB97M-V's orbitals in SMD, in intrinsic atomic orbitals that are built on the free atoms' Hartree–Fock orbitals. The frontier levels are that calculation's too, where the lowest empty one is often a diffuse state, and the dipole is about the centre of mass.", "tests": "Of 464 species that were searched again with twice the starts, 13 came out over 14 kJ/mol lower with outer waters, which is 2.5 powers of ten in a constant, and 13 as much higher. The largest fall was 25 kJ/mol. Of 925 searches of outer waters on ions that had several, 1 ended over 25 kJ/mol above their middle one, or the lower of two. Such a stray is left out, but wouldn't be noticed in a complex with a ligand, which nearly always has only one. In 189 reactions with no outer waters, ωB97M-V/def2-QZVPPD was 2.9 kJ/mol from the main method on average (4.2% of their free energies' mean size). In 189 reactions with no outer waters, ωB97M-V by Psi4 was 0.9 kJ/mol from the main method on average (1.3% of their free energies' mean size).", "runs": "The runs below include those on rival forms, whose warnings needn't apply to the forms that are used."}, "results": [{"model": "with 12 outer waters", "equation": "[Pt(OH)₆]²⁻ + Cl⁻ + H⁺ ⇌ [PtCl(OH)₅]²⁻ + H₂O", "known_error": "We found too few measured constants of this sort to check it. As a rough guide, this is the check of our binding constants. Against 553 binding constants that were measured, or follow from measured constants, ωB97M-V's values with 12 outer waters were 2.5 powers of ten off on average (50% of their mean size), with a mean error of +1.8.", "scatter": "Independent searches of one solute's outer waters scatter by about 6 kJ/mol, which here is a standard deviation of about 1.3 in the value.", "log₁₀ K of exchange": {"ωB97M-V": 6.3, "PBE0-D3(BJ)": 5.5, "r²SCAN-D4": 4.4, "CCSD(T)": 8.2}, "agreement": "The 4 methods agree in sign, and span 3.8, or 60% of ωB97M-V's value. They share the structures and the model of the water, whose errors aren't in that spread."}, {"model": "with no outer waters", "equation": "[Pt(OH)₆]²⁻ + Cl⁻ + H⁺ ⇌ [PtCl(OH)₅]²⁻ + H₂O", "known_error": "We found too few measured constants of this sort to check it. As a rough guide, this is the check of our binding constants. Against 553 binding constants that were measured, or follow from measured constants, ωB97M-V's values with no outer waters were 9.3 powers of ten off on average (185% of their mean size), with a mean error of +9.3.", "log₁₀ K of exchange": {"ωB97M-V": 14.3, "PBE0-D3(BJ)": 17.7, "r²SCAN-D4": 16.5, "LC-ωPBE-D3(BJ)": 17.2, "CCSD(T)": 17.9}, "agreement": "The 5 methods agree in sign, and span 3.6, or 25% of ωB97M-V's value. They share the structures and the model of the water, whose errors aren't in that spread.", "in_another_continuum": {"ωB97M-V in C-PCM": 13.1}}], "free_energy's_parts_kJ_per_mol": {"ωB97M-V energy in a vacuum": -1523.3, "ωB97M-V SMD solvation": 290.0, "the protons' cited hydration": 1112.5, "B3LYP-D4 nuclear motion, with spin and symmetry": 39.0, "total with no outer waters": -81.8, "ωB97M-V change to the model with outer waters": 45.8, "total with 12 outer waters": -36.0}, "species": [{"species": "[Pt(OH)₆]²⁻", "spin": "singlet", "spins_tried": ["singlet"], "coordination_number": 6, "shape": "octahedral", "bonds_to_the_centre": [{"donor": "OH", "B3LYP-D4_lengths_Å": [2.025, 2.025, 2.026, 2.026, 2.026, 2.026], "ωB97M-V_bond_orders": [0.45, 0.45, 0.45, 0.45, 0.45, 0.45]}], "ωB97M-V_charges_e": {"Pt": 1.72, "OH, on average": -0.62}, "most_positive_proton": {"on": "O", "ωB97M-V_charge_e": 0.368, "B3LYP-D4_bond_length_Å": 0.97}, "ωB97M-V_levels_eV": {"highest filled": -9.1, "lowest empty": 0.938}, "ωB97M-V_dipole_D": 0.03, "ωB97M-V_SMD_solvation_energy_kJ_per_mol": -931.5, "CCSD_T1_diagnostic": 0.0196, "B3LYP-D4_zero_point_energy_kJ_per_mol": 207.1, "B3LYP-D4_symmetric_stretch_of_the_bonds_to_the_centre_cm⁻¹": 545, "symmetry_number": 24, "searched": {"relaxations by the learned potential": 528, "constitutions ranked by DFT": 8, "forms that DFT began to relax": 10}, "its_clusters_with_outer_waters": [{"hydrogen_bonds_given_to_the_outer_waters": 6, "hydrogen_bonds_taken_from_them": 10, "ωB97M-V_charge_on_them_e": -0.76, "B3LYP-D4_bonds_to_the_centre_Å": {"OH": [2.017, 2.02, 2.025, 2.029, 2.035, 2.037]}, "ωB97M-V_chemical_potential_less_that_with_no_outer_waters_kJ_per_mol": -42.4}, {"hydrogen_bonds_given_to_the_outer_waters": 6, "hydrogen_bonds_taken_from_them": 12, "ωB97M-V_charge_on_them_e": -0.88, "B3LYP-D4_bonds_to_the_centre_Å": {"OH": [2.027, 2.027, 2.027, 2.027, 2.028, 2.028]}, "ωB97M-V_chemical_potential_less_that_with_no_outer_waters_kJ_per_mol": -49.4}, {"hydrogen_bonds_given_to_the_outer_waters": 6, "hydrogen_bonds_taken_from_them": 12, "ωB97M-V_charge_on_them_e": -0.91, "B3LYP-D4_bonds_to_the_centre_Å": {"OH": [2.025, 2.027, 2.027, 2.027, 2.028, 2.029]}, "ωB97M-V_chemical_potential_less_that_with_no_outer_waters_kJ_per_mol": -53.1}]}, {"species": "Cl⁻", "spin": "singlet", "ωB97M-V_most_negative_donor's_charge_e": -1.0, "ωB97M-V_levels_eV": {"highest filled": -8.9, "lowest empty": 2.17}, "ωB97M-V_dipole_D": 0.0, "ωB97M-V_SMD_solvation_energy_kJ_per_mol": -269.7, "CCSD_T1_diagnostic": 0.0066, "B3LYP-D4_zero_point_energy_kJ_per_mol": 0.0, "symmetry_number": 1, "its_clusters_with_outer_waters": [{"hydrogen_bonds_given_to_the_outer_waters": 0, "hydrogen_bonds_taken_from_them": 4, "ωB97M-V_charge_on_them_e": -0.25, "ωB97M-V_chemical_potential_less_that_with_no_outer_waters_kJ_per_mol": -32.2}, {"hydrogen_bonds_given_to_the_outer_waters": 0, "hydrogen_bonds_taken_from_them": 4, "ωB97M-V_charge_on_them_e": -0.27, "ωB97M-V_chemical_potential_less_that_with_no_outer_waters_kJ_per_mol": -30.5}, {"hydrogen_bonds_given_to_the_outer_waters": 0, "hydrogen_bonds_taken_from_them": 4, "ωB97M-V_charge_on_them_e": -0.26, "ωB97M-V_chemical_potential_less_that_with_no_outer_waters_kJ_per_mol": -31.9}]}, {"species": "[PtCl(OH)₅]²⁻", "spin": "singlet", "spins_tried": ["singlet"], "coordination_number": 6, "shape": "octahedral", "opposite_each_other": ["Cl and OH", "OH and OH", "OH and OH"], "bonds_to_the_centre": [{"donor": "Cl", "B3LYP-D4_lengths_Å": [2.386], "ωB97M-V_bond_orders": [0.43]}, {"donor": "OH", "B3LYP-D4_lengths_Å": [2.008, 2.025, 2.028, 2.029, 2.03], "ωB97M-V_bond_orders": [0.49, 0.45, 0.45, 0.45, 0.45]}], "ωB97M-V_charges_e": {"Pt": 1.64, "Cl": -0.61, "OH, on average": -0.61}, "most_positive_proton": {"on": "O", "ωB97M-V_charge_e": 0.373, "B3LYP-D4_bond_length_Å": 0.971}, "ωB97M-V_levels_eV": {"highest filled": -9.196, "lowest empty": 0.644}, "ωB97M-V_dipole_D": 1.75, "ωB97M-V_SMD_solvation_energy_kJ_per_mol": -880.3, "CCSD_T1_diagnostic": 0.0189, "B3LYP-D4_zero_point_energy_kJ_per_mol": 175.9, "symmetry_number": 4, "searched": {"relaxations by the learned potential": 528, "constitutions ranked by DFT": 10, "forms that DFT began to relax": 10}, "B3LYP-D4_harmonic_wavenumbers_cm⁻¹": "122 151 168 186 198 209 214 224 230 233 246 260 262 295 299 499 506 535 537 542 919 923 933 940 951 3751 3761 3769 3772 3774", "B3LYP-D4_atoms_Å": "Pt 0.000 0.000 0.000; Cl 2.371 0.006 -0.265; O -0.251 -0.912 -1.795; O -1.984 -0.056 0.303; O 0.196 0.971 1.769; O 0.105 -1.815 0.901; O -0.251 1.778 -0.936; H 1.050 -2.020 0.977; H -0.099 -1.853 -1.618; H -0.061 2.444 -0.258; H -0.712 1.013 2.109; H -2.311 0.727 -0.170", "its_clusters_with_outer_waters": [{"hydrogen_bonds_given_to_the_outer_waters": 4, "hydrogen_bonds_taken_from_them": 11, "ωB97M-V_charge_on_them_e": -0.77, "B3LYP-D4_bonds_to_the_centre_Å": {"Cl": [2.369], "OH": [2.017, 2.023, 2.028, 2.03, 2.031]}, "ωB97M-V_chemical_potential_less_that_with_no_outer_waters_kJ_per_mol": -36.0}], "the_first_cluster's_B3LYP-D4_atoms_Å": "Pt 0.000 0.000 0.000; Cl 1.898 0.393 -1.362; O -0.915 -1.017 -1.491; O -1.581 -0.355 1.202; O 0.870 1.068 1.493; O 0.780 -1.738 0.703; O -0.879 1.695 -0.685; H 1.744 -1.730 0.555; H -0.861 -1.965 -1.269; H -0.315 2.442 -0.409; H 0.182 1.152 2.173; H -2.295 0.258 0.925; O -0.322 -0.561 -4.056; H -0.470 -0.779 -3.091; H -0.963 -1.109 -4.533; O 0.787 -2.167 3.380; H 0.053 -1.599 3.701; H 0.741 -2.052 2.394; O -1.609 1.861 -3.302; H -1.305 1.831 -2.357; H -1.150 1.097 -3.712; O 0.238 -6.304 0.179; H 0.477 -6.335 1.117; H -0.068 -5.374 0.029; O -2.750 -2.773 1.161; H -2.313 -1.876 1.181; H -2.727 -3.082 2.079; O -0.615 -3.754 -0.312; H -1.441 -3.569 0.192; H 0.019 -3.085 0.073; O 3.760 -1.388 0.650; H 3.499 -0.737 -0.027; H 3.518 -0.952 1.505; O -1.313 -0.368 3.872; H -1.448 -0.327 2.885; H -2.138 -0.731 4.226; O -3.440 1.532 0.081; H -2.514 1.786 -0.176; H -3.677 0.919 -0.648; O -3.403 -0.185 -2.174; H -3.089 0.560 -2.722; H -2.544 -0.572 -1.856; O 1.101 3.552 0.508; H 0.677 4.154 1.137; H 1.092 2.663 0.959; O 2.782 -0.176 2.942; H 2.128 0.337 2.395; H 2.225 -0.911 3.282"}], "run_times": ["a search by a learned potential (OrbMol-v2, with a cheap continuum), with single points by B3LYP-D4 in C-PCM water in PySCF, 3 runs (3 to 15 atoms): 18 to 108 s each on 8 vCPUs (AMD EPYC, Intel Xeon).", "relaxation of the likeliest forms by B3LYP-D4 in C-PCM water, in PySCF, 4 runs (12 to 13 atoms): 161 to 334 s each on 8 vCPUs (AMD EPYC).", "a search by a learned potential (OrbMol-v2, with a cheap continuum), with single points and forces by B3LYP-D4 in C-PCM water in PySCF, 2 runs (13 to 15 atoms): 80 to 111 s each on 8 vCPUs (Intel Xeon).", "a search by a learned potential (OrbMol-v2, with a cheap continuum and a closed-shell stand-in for the centre), with single points by B3LYP-D4 in C-PCM water in PySCF (13 atoms): 94 s on 8 vCPUs (AMD EPYC).", "a search by a learned potential (OrbMol-v2, with a cheap continuum and a closed-shell stand-in for the centre), with single points and forces by B3LYP-D4 in C-PCM water in PySCF, 3 runs (12 to 13 atoms): 94 to 141 s each on 8 vCPUs (AMD EPYC, Intel Xeon).", "relaxation of the likeliest forms by B3LYP-D4 in C-PCM water, in PySCF (3 atoms): 17 s on 4 vCPUs (AMD EPYC).", "vibrations by B3LYP-D4 in C-PCM water, in PySCF (3 atoms): 5 s on 4 vCPUs (AMD EPYC).", "def2-TZVPD single points in PySCF, in four functionals in SMD water, and in ωB97M-V also in C-PCM and a vacuum, 8 runs (1 to 13 atoms): 9 to 334 s each on 4 vCPUs (AMD EPYC, Intel Xeon).", "vibrations by B3LYP-D4 in C-PCM water, in PySCF, 2 runs (12 to 13 atoms): 121 to 155 s each on 16 vCPUs (Intel Xeon).", "a search of outer waters by a learned potential (OrbMol-v2, with a cheap continuum), 7 runs (37 to 49 atoms): 419 to 864 s each on 32 vCPUs (AMD EPYC, Intel Xeon).", "relaxation with outer waters by B3LYP-D4 in C-PCM water, in PySCF, 11 runs (37 to 49 atoms): 310 to 949 s each on 16 vCPUs (AMD EPYC, Intel Xeon).", "a search of outer waters by a learned potential (OrbMol-v2, with a cheap continuum), with a closed-shell stand-in for the centre, 4 runs (48 to 49 atoms): 770 to 1,443 s each on 32 vCPUs (AMD EPYC, Intel Xeon).", "vibrations with outer waters by B3LYP-D4 in C-PCM water, in PySCF, 11 runs (37 to 49 atoms): 642 to 1,753 s each on 32 vCPUs (AMD EPYC).", "def2-TZVPD single points in PySCF, in three functionals in SMD water, 4 runs (48 to 49 atoms): 1,026 to 1,295 s each on 16 vCPUs (AMD EPYC, Intel Xeon).", "single point by B3LYP-D4 in C-PCM water, in PySCF (1 atoms): 11 s on 4 vCPUs (AMD EPYC).", "def2-TZVPD single points in PySCF, in three functionals in SMD water, 3 runs (37 atoms): 535 to 639 s each on 8 vCPUs (AMD EPYC, Intel Xeon)."]}